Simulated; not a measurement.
{"formula": "Be2Te7Cl6", "space_group": "Pnnm", "property": "self-trapping of a carrier as a small polaron", "of": {"carrier": "hole"}, "method": {"name": "r²SCAN+rVV10 supercell at one k-point, searched from several distortions in PBEsol, with the carrier's self-interaction avoided by taking its energy from an orbital of the distorted, neutral cell and its forces from a run with a twentieth of it", "program": "VASP 6.6.1, with our DFT code for the permittivities", "known_error": "In 34 cases in oxides and halides, of which only three were free holes, it agreed with measurement on whether a carrier traps itself."}, "notes": ["A starting distortion around a single atom was calculated for Te, and for no other element.", "Only a few of the crystal's bonds and sites were distorted, so a trap elsewhere isn't ruled out.", "The values leave out spin–orbit coupling.", "The remaining notes are on the crystal's structure and ground state.", "The gap in r²SCAN+rVV10 is typically 20 to 30% too narrow, by our tests.", "With spin–orbit coupling a gap in r²SCAN+rVV10 is usually too narrow, so it needn't be nearer the real one than the gap without."], "caution": "The crystal's structure or ground state is in some doubt; see the notes after the results.", "values": {"trapping_energy_eV": 0.0}, "structure": {"cell": {"a": 5.427, "b": 9.772, "c": 16.58}, "sites": [["Be", "4e", 0, 0, 0.0803], ["Te", "2c", 0, 0.5, 0], ["Te", "4f", 0, 0.5, 0.2408], ["Te", "8h", 0.1689, 0.1105, 0.3699], ["Cl", "4g", 0.2437, 0.9136, 0], ["Cl", "8h", 0.143, 0.1508, 0.1453]], "relaxed_in": "r²SCAN+rVV10", "starting_structure": "a measured one from the Crystallography Open Database"}, "ground_state": {"method": "r²SCAN+rVV10", "program": "our DFT code", "energy_above_hull_meV_per_atom": 0, "magnetic_order": "none"}, "notes_on_the_results": {"notes": ["The supercell has 60 atoms, and its images lie 10.9 Å apart. In that cell, at one mean-value k-point, away from Γ, VASP relaxed seven starting distortions with PBEsol, in which none bound the hole, and then the likeliest of them with r²SCAN+rVV10. In r²SCAN+rVV10, at that k-point, the undistorted cell's highest filled orbital is 87% on Te and 12% on Cl, counting only what lies within spheres about the atoms.", "No self-trapped hole was found. From the likeliest starting structure it spread too far to count as localised in both functionals, even when the forces that it exerts on the atoms were artificially increased. So the trapping energy is given as 0. A large polaron, wider than the cell, isn't ruled out.", "The remaining notes are on the crystal's structure and ground state.", "The ground state's band edges weren't searched for again with spin–orbit coupling, so its gap with that may be too wide."]}, "run_times": {"this_property": ["Our DFT code, r²SCAN single point (30 atoms, 12 k-points): 20 s on 4 vCPUs (AMD EPYC).", "Our DFT code, r²SCAN single point (30 atoms, 48 k-points): 16 s on 16 vCPUs (AMD EPYC).", "Our DFT code, r²SCAN single point with band energies, 4 runs (30 atoms, 12 k-points): from 13 s (bands at 15 k-points) to 25 s (bands at 28 k-points) on 16 vCPUs (AMD EPYC), summing to 82 s.", "Our DFT code, r²SCAN DFPT Γ-point phonons, permittivity and Born charges with their ground state (30 atoms, 24 k-points, further k-points of its own for the field's response): 2.6 min on 16 vCPUs (AMD EPYC).", "Our DFT code, r²SCAN DFPT Γ-point phonons with their ground state (30 atoms, 72 k-points): 9.0 min on 16 vCPUs (Intel Xeon)."]}}